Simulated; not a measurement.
{"title": "The residual resistivity of amorphous Ti60Si15C25", "composition, at.%": {"Ti": 60.0, "Si": 15.0, "C": 25.0}, "series": ["The residual resistivity of amorphous Ti–Si–C with Ti:Si about 4:1", "The residual resistivity of amorphous Ti–Si–C with about 25 at.% C"], "method": "The Kubo–Greenwood formula, summed by our own script on the levels and velocities of plane-wave PAW DFT in VASP 6.6.1, in r²SCAN, PBEsol and LDA, all on structures that PBEsol relaxed at 520 eV on 2×2×2 k-points. Each method has one self-consistent run on each cell, on 8 other inequivalent k-points, at 400 eV, with a Gaussian smearing of 0.1 eV and the PBE PAW datasets C, Si and Ti_pv. The runs have no spin, and no moments were tried. A periodic cell conducts perfectly by itself, so each one's conductivity, as a mean over directions, was summed with an added scattering rate η of 0.1 to 0.5 eV (a Lorentzian's half width), and fitted to 1/(ρ + aη) + cη. The result is the cells' mean ρ, and the extrapolation is our own. The atoms are at rest, so it leaves out phonons, as well as grain boundaries, surfaces, spin–orbit coupling and localisation beyond the cell.", "structures found by": "Three glasses of 140 atoms in a cube were quenched on the learned potential PET-MAD-XS, which has no spin, with every mass set to 40 u. Each random packing was held at 4200 K for 4 ps, cooled to 1260 K at a fixed volume, in 20 ps, and then further at zero pressure. The learned potential PET-MAD relaxed its atoms, and PBEsol then relaxed those and its volume. That is a far faster quench than any real one, and a deposited film may be less dense, differently ordered, partly crystalline or of several phases.", "our tests": "We haven't tested the size of the glass's cell, or the speed of its quench.", "lab check": "This method missed its lab check on glasses. r²SCAN (or PBEsol, for one with moments) was off by a factor of 1.5 on average, where our limit for passing is 1.35, against the measured resistivities of 14 amorphous alloys of transition metals with Si, Al or N. It was too low for 12 of them, and sevenfold too low for the richest in Si. It also put two of Ti with Si in the wrong order, among three pairs that differ only in composition. All were of two elements, only one had N, and none had Cu, Ru, Rh, Ir, B, C, O or two transition metals.", "results": {"r²SCAN": {"the residual resistivity, in µΩ·cm": 223, "the same from each cell alone, µΩ·cm": [227, 202, 241], "the same from η of 0.2 to 0.6 eV, µΩ·cm": 222, "states at the Fermi level, per eV and atom": 0.64}, "PBEsol": {"the residual resistivity, in µΩ·cm": 213, "the same from each cell alone, µΩ·cm": [216, 192, 230], "the same from η of 0.2 to 0.6 eV, µΩ·cm": 211, "states at the Fermi level, per eV and atom": 0.71}, "LDA": {"the residual resistivity, in µΩ·cm": 211, "the same from each cell alone, µΩ·cm": [215, 190, 228], "the same from η of 0.2 to 0.6 eV, µΩ·cm": 209, "states at the Fermi level, per eV and atom": 0.73}}, "the methods' range, as % of their mean": 6, "each element's rough share of the states at the Fermi level within the atoms' spheres, in r²SCAN, %": {"Ti": 95, "Si": 2, "C": 3}, "the relaxed cells, in PBEsol": {"density, g/cm³": 4.53, "shortest and typical distance from an atom of the first element to the nearest of the second, Å": {"Si–Si": [2.31, 2.78], "Si–C": [1.88, 3.15], "Si–Ti": [2.38, 2.52], "C–C": [1.44, 2.87], "C–Ti": [1.98, 2.05], "Ti–Ti": [2.42, 2.74]}}, "the first cell": {"vectors, Å": [[12.262, 0.0, 0.0], [0.0, 12.262, 0.0], [0.0, 0.0, 12.262]], "atoms, Å": [["C", 0.29, 7.66, 1.35], ["C", 6.85, 11.07, 0.32], ["C", 4.17, 3.16, 9.86], ["C", 7.91, 1.33, 8.28], ["C", 10.09, 6.36, 0.39], ["C", 1.15, 10.84, 11.67], ["C", 11.82, 5.76, 7.75], ["C", 10.25, 2.82, 9.67], ["C", 2.56, 6.16, 4.39], ["C", 2.53, 1.88, 1.37], ["C", 6.18, 8.71, 1.36], ["C", 7.43, 4.88, 12.14], ["C", 3.74, 12.11, 10.88], ["C", 10.09, 12.24, 10.71], ["C", 2.38, 6.91, 10.5], ["C", 8.33, 11.39, 4.97], ["C", 11.34, 1.44, 1.26], ["C", 12.13, 11.85, 8.86], ["C", 7.66, 7.78, 5.12], ["C", 2.23, 1.47, 6.89], ["C", 7.78, 2.89, 2.2], ["C", 11.68, 2.92, 6.72], ["C", 2.42, 10.03, 8.83], ["C", 12.12, 0.27, 5.09], ["C", 8.16, 10.53, 8.96], ["C", 3.9, 9.18, 11.5], ["C", 1.18, 4.59, 1.24], ["C", 6.67, 4.11, 9.16], ["C", 5.8, 0.2, 2.83], ["C", 1.33, 2.72, 4.13], ["C", 1.33, 4.2, 9.57], ["C", 5.66, 2.17, 12.1], ["C", 1.36, 1.61, 10.73], ["C", 5.31, 3.94, 6.38], ["C", 8.45, 7.53, 9.13], ["Si", 8.95, 11.88, 3.18], ["Si", 1.66, 8.73, 6.04], ["Si", 9.1, 1.92, 5.06], ["Si", 12.0, 8.38, 9.36], ["Si", 10.41, 9.82, 6.68], ["Si", 10.66, 4.38, 3.45], ["Si", 8.66, 5.12, 6.69], ["Si", 5.31, 11.43, 6.41], ["Si", 2.23, 4.96, 8.02], ["Si", 4.24, 8.68, 3.61], ["Si", 5.04, 7.17, 7.88], ["Si", 11.58, 6.66, 4.15], ["Si", 9.98, 9.5, 12.23], ["Si", 4.38, 0.41, 4.11], ["Si", 10.63, 10.24, 2.6], ["Si", 2.59, 9.94, 2.49], ["Si", 10.77, 5.18, 11.25], ["Si", 5.53, 3.86, 4.44], ["Si", 4.34, 5.84, 0.4], ["Si", 6.84, 5.71, 3.1], ["Si", 4.26, 0.61, 9.22], ["Ti", 3.4, 1.87, 11.41], ["Ti", 5.7, 4.38, 11.06], ["Ti", 0.77, 0.58, 0.23], ["Ti", 6.56, 10.99, 4.13], ["Ti", 4.41, 7.38, 10.54], ["Ti", 8.54, 4.1, 10.2], ["Ti", 6.03, 9.39, 11.72], ["Ti", 9.67, 9.13, 9.18], ["Ti", 0.86, 3.54, 11.49], ["Ti", 0.4, 9.78, 1.11], ["Ti", 3.26, 10.48, 5.0], ["Ti", 11.58, 2.31, 4.77], ["Ti", 9.83, 11.84, 8.49], ["Ti", 2.31, 7.61, 8.37], ["Ti", 10.57, 2.68, 11.98], ["Ti", 1.2, 6.15, 6.05], ["Ti", 7.93, 10.43, 6.84], ["Ti", 1.48, 3.24, 6.18], ["Ti", 4.2, 10.34, 9.84], ["Ti", 1.87, 9.0, 10.7], ["Ti", 9.03, 9.34, 4.49], ["Ti", 4.37, 1.92, 6.36], ["Ti", 1.83, 0.79, 4.91], ["Ti", 11.58, 7.64, 6.87], ["Ti", 9.65, 2.1, 2.45], ["Ti", 8.77, 1.44, 10.17], ["Ti", 8.2, 3.96, 4.21], ["Ti", 2.31, 0.12, 2.46], ["Ti", 6.39, 5.94, 5.75], ["Ti", 10.28, 7.84, 1.93], ["Ti", 9.04, 6.48, 4.26], ["Ti", 8.64, 7.71, 6.94], ["Ti", 8.34, 11.04, 10.99], ["Ti", 0.53, 10.2, 7.91], ["Ti", 8.01, 9.84, 1.57], ["Ti", 6.62, 8.16, 3.32], ["Ti", 6.11, 8.76, 6.02], ["Ti", 0.61, 2.67, 2.08], ["Ti", 11.51, 7.62, 11.73], ["Ti", 7.07, 3.24, 7.21], ["Ti", 2.85, 11.85, 7.41], ["Ti", 1.26, 4.78, 3.57], ["Ti", 11.66, 1.24, 9.96], ["Ti", 6.72, 1.76, 3.78], ["Ti", 1.85, 6.49, 0.41], ["Ti", 3.75, 7.37, 5.64], ["Ti", 7.35, 0.45, 1.43], ["Ti", 3.99, 9.43, 7.46], ["Ti", 7.7, 2.73, 0.07], ["Ti", 9.77, 2.33, 7.58], ["Ti", 4.1, 8.25, 1.11], ["Ti", 3.37, 2.78, 3.52], ["Ti", 0.23, 10.46, 4.76], ["Ti", 5.95, 3.82, 1.63], ["Ti", 11.76, 0.19, 2.96], ["Ti", 3.03, 3.86, 1.06], ["Ti", 0.61, 6.12, 9.75], ["Ti", 11.6, 10.7, 10.63], ["Ti", 11.07, 4.85, 6.05], ["Ti", 11.85, 3.81, 8.59], ["Ti", 3.55, 4.78, 5.66], ["Ti", 3.04, 4.89, 10.48], ["Ti", 1.58, 7.7, 3.29], ["Ti", 3.12, 10.91, 0.14], ["Ti", 1.81, 11.92, 9.98], ["Ti", 10.16, 12.15, 0.56], ["Ti", 2.3, 2.44, 8.92], ["Ti", 4.8, 4.49, 8.3], ["Ti", 4.17, 5.93, 3.06], ["Ti", 5.7, 0.1, 11.43], ["Ti", 0.14, 0.91, 7.19], ["Ti", 10.2, 12.04, 5.57], ["Ti", 4.61, 1.3, 1.52], ["Ti", 8.61, 6.9, 11.26], ["Ti", 6.16, 2.22, 9.77], ["Ti", 10.12, 6.24, 8.88], ["Ti", 6.62, 6.76, 0.75], ["Ti", 5.23, 10.66, 1.9], ["Ti", 8.86, 4.91, 1.38], ["Ti", 6.64, 11.91, 8.75], ["Ti", 7.47, 0.66, 6.35], ["Ti", 6.87, 8.88, 9.01], ["Ti", 7.16, 6.02, 8.67], ["Ti", 11.75, 5.65, 1.53]]}, "notes_on_the_results": {"doubts": ["Up to 2 of a cell's light atoms ended within 1.6 Å of another, and so are bonded to each other."]}, "run_times": ["melting and quenching, on the learned potential PET-MAD-XS, 3 runs (140 atoms): 769 to 847 s each on 4 vCPUs (Intel Xeon).", "relaxations with the learned potential PET-MAD, and not DFT, 3 runs (140 atoms): 22 to 23 s each on 4 vCPUs (Intel Xeon).", "PBEsol relaxation, in VASP, 4 runs (140 atoms): 1,960 to 3,487 s each on 32 vCPUs (AMD EPYC, Intel Xeon).", "r²SCAN single point with optical matrix elements, in VASP, 3 runs (140 atoms): 1,185 to 1,824 s each on 32 vCPUs (AMD EPYC, Intel Xeon).", "PBEsol single point with optical matrix elements, in VASP, 3 runs (140 atoms): 759 to 1,269 s each on 32 vCPUs (AMD EPYC, Intel Xeon).", "LDA single point with optical matrix elements, in VASP, 3 runs (140 atoms): 845 to 1,152 s each on 32 vCPUs (AMD EPYC, Intel Xeon)."]}